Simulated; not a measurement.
{"formula": "MgRhPdCu", "space_group": "F-43m", "property": "orbital make-up of the electronic states", "method": {"name": "r²SCAN, with Löwdin's projections of the states", "program": "our DFT code", "known_error": "In our tests on 61 crystals, our DFT code and VASP agreed within 0.05 eV on a centre and 1 point on a share nine times in ten, but another choice of orbitals often changes a share by 10 to 60% of itself, and typically moves a centre by 0.1 eV, or by 0.3 for an early metal's d and 0.7 for a metal's p."}, "notes": ["Our DFT code projects the states on free atoms' orbitals, made orthogonal by Löwdin's method, and our own script averages over energy, so counts and shares are approximate.", "A shell's centre is the mean energy of the middle 80% of its filled states, over all its element's atoms, and its marks are the means around their 10% and 90% points. Its count includes its share of the bonds, so a formally empty shell has one too.", "Energies are from the Fermi level, and states are counted down to −12 eV. A shell may have gaps between its marks, so its centre is a mean and needn't be a level. Weight in a distant band can pull a mark far out, and the centre too.", "Densities of states are of both spins, and are converged to about 5%, except beside narrow peaks and in dips. Those at the Fermi level are averaged over about 0.1 eV, so beside a steep edge they take in its tail.", "The rest of the states lies in shells that aren't named, such as most elements' outer s, or in no orbital, as between the atoms. Most metals' empty p shells aren't projected on, so their neighbours' counts and shares take in part of that weight."], "values": {"filled_shells": {"Rh 4d": {"electrons_per_atom": 8.8, "centre_eV": -1.74, "lower_mark_eV": -3.9, "upper_mark_eV": -0.3}, "Pd 4d": {"electrons_per_atom": 9.5, "centre_eV": -2.83, "lower_mark_eV": -4.3, "upper_mark_eV": -1.0}, "Cu 3d": {"electrons_per_atom": 9.7, "centre_eV": -2.19, "lower_mark_eV": -3.6, "upper_mark_eV": -0.8}}, "states_at_the_fermi_level_per_eV_per_atom": 0.8, "mean_states_per_eV_per_atom_in_ranges_from_the_fermi_level": {"−1.5 to 0 eV": 1.67, "−0.3 to 0 eV": 0.94, "0 to 0.3 eV": 0.54, "0 to 1.5 eV": 0.27}, "shares_at_the_fermi_level_percent": {"Rh 4d": 53, "Pd 4d": 16, "Cu 3d": 13, "the rest": 18}, "states_at_the_fermi_level_per_eV_per_atom_of_its_element": {"Rh 4d": 1.7, "Pd 4d": 0.52, "Cu 3d": 0.43}}, "structure": {"cell": {"a": 6.062}, "sites": [["Mg", "4a", 0, 0, 0], ["Rh", "4c", 0.25, 0.25, 0.25], ["Pd", "4d", 0.75, 0.75, 0.75], ["Cu", "4b", 0.5, 0.5, 0.5]], "relaxed_in": "r²SCAN", "starting_structure": "a calculated one from the Alexandria database"}, "ground_state": {"method": "r²SCAN", "program": "our DFT code", "energy_above_hull_meV_per_atom": 91, "magnetic_order": "none"}, "notes_on_the_results": {"notes": ["Within 1.5 eV of the Fermi level the density of states, per eV and atom and averaged over about 0.1 eV, is highest (2.85) at −1.20 eV. It stays above half of that from −2.12 to −0.98 eV, which reaches beyond those 1.5 eV. Within 1.5 eV of the Fermi level it is lowest (0.15) at +1.05 eV."]}, "run_times": {"this_property": ["Our DFT code, r²SCAN single point with density of states (4 atoms, 10×10×10 k-mesh, 19×19×19 k-mesh for the density of states): 32 s on 4 vCPUs (Intel Xeon)."]}}